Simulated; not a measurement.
{"formula": "Nb3WS8", "space_group": "R3m", "property": "Bader charges", "method": {"name": "r²SCAN+rVV10, with Bader's analysis of the density", "program": "our DFT code", "known_error": "In our tests on over 100 crystals, our DFT code's and VASP's mean charges of an element differed by 0.01 e in the median, and by about 0.3 e at most, in perchlorates, where our DFT code's match a calculation with all the electrons."}, "notes": ["Sites are numbered by element in the order of the structure's list, and are given only where an element's atoms differ by 0.05 e or more.", "A Bader charge is not an oxidation state: in a salt it's usually smaller, and in an alloy it also counts how the atoms share the space.", "Our own script averages the atoms' charges, and gives any maximum of the density on a bond between two like atoms of a non-metal or metalloid to those atoms.", "Electrons between the atoms, as in an electride, count as an atom's unless the density has a maximum there.", "The values leave out spin–orbit coupling.", "The remaining notes are on the crystal's structure and ground state.", "r²SCAN+rVV10 can give a metal moments that are too large, or that the real one lacks, and can choose the wrong order."], "caution": "The crystal's structure or ground state is in some doubt; see the notes after the results.", "values": {"mean_charges_e": {"Nb": 1.71, "W": 1.5, "S": -0.83}, "charges_of_unlike_sites_e": {"S1": -0.73, "S2": -0.73, "S3": -0.86, "S4": -0.87, "S5": -0.86, "S6": -0.86, "S7": -0.87, "S8": -0.86}, "mean_basin_volumes_Å3": {"Nb": 12.4, "W": 13.4, "S": 22.5}}, "structure": {"cell": {"a": 3.299, "c": 73.476}, "sites": [["Nb", "3a", 0, 0, 0], ["Nb", "3a", 0, 0, 0.2497], ["Nb", "3a", 0, 0, 0.4994], ["W", "3a", 0, 0, 0.7497], ["S", "3a", 0, 0, 0.0624], ["S", "3a", 0, 0, 0.1037], ["S", "3a", 0, 0, 0.312], ["S", "3a", 0, 0, 0.3548], ["S", "3a", 0, 0, 0.5617], ["S", "3a", 0, 0, 0.6044], ["S", "3a", 0, 0, 0.8113], ["S", "3a", 0, 0, 0.8541]], "relaxed_in": "r²SCAN+rVV10", "starting_structure": "a calculated one from the Materials Project"}, "ground_state": {"method": "r²SCAN+rVV10", "program": "our DFT code", "energy_above_hull_meV_per_atom": 18, "magnetic_order": "ferromagnetic", "kind_of_order_is_decided_in_this_method": false}, "notes_on_the_results": {"notes": ["The remaining notes are on the crystal's structure and ground state.", "The magnetic order is undecided, since the lowest states are too close to rank with confidence."]}, "run_times": {"this_property": ["Our DFT code, r²SCAN+rVV10 single point with Bader charges (12 atoms, 512 k-points, spin-polarised): 82 s on 16 vCPUs (AMD EPYC)."]}}